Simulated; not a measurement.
{"formula": "Ca2Ag4Zn3Al", "space_group": "P-4m2", "property": "optical response and colour of a metal", "method": {"name": "r²SCAN", "program": "dft", "known_error": "In our tests on 21 metals, its reflectance near 633 nm missed the measured one by 4 percentage points in the median, but by 19 to 28 in copper, TiN and AuAl₂, and in an earlier test by 38 in VN."}, "notes": ["The spectrum is that of independent particles, without local fields or spin–orbit coupling. The free electrons' damping isn't calculated, but taken as 0.1 eV. The transitions between bands are smeared by 0.1 eV, and their lifetimes, which would smooth peaks and dips, are left out.", "A reflectance is a flat surface's at normal incidence, and the colour is that of its mirror reflection in daylight. They and ε are means over polarisations. The film is free-standing and has that mean ε, and the sunlight is AM1.5G. The sphere is far smaller than the wavelength, and a value for a range is a mean over photon energy.", "r²SCAN puts the filled d bands of Ag too high, so any transitions from them begin too low, in a true metal by some tenths of an eV.", "The lowest plasmon is taken as the first energy at which ε₁ rises through zero with an ε₂ under 2, or under 5 if that zero is sharp. The strongest peak of energy loss can lie far higher. Over 8 eV ε₁ often grazes zero, so the plasmon can be many eV wide, and another zero could have counted. Its energy hasn't been tested against measurement."], "values": {"unscreened_plasma_energy_of_free_electrons_eV": 5.8, "least_unscreened_plasma_energy_over_polarisations_eV": 4.79, "polarisation_of_plasmon_and_onset": "across c", "lowest_plasmon_eV": 8.78, "interband_onset_eV": null, "reflectance_percent": {"450 nm": 76, "550 nm": 82, "633 nm": 84, "650 nm": 84}, "permittivity_at_633_nm": {"ε1": -19, "ε2": 8.5}, "interband_ε2": {"0.5 eV": 108, "0.75 eV": 55, "1 eV": 34, "1.25 eV": 27, "1.5 eV": 17, "2 eV": 7.5, "3 eV": 2.9, "5 eV": 4.1}, "plasmonic_quality_−ε1/ε2_at_633_nm": 2.2, "colour_CIELAB": {"L*": 93, "a*": -1, "b*": 5, "C*": 5}, "sunlight_absorbed_by_an_opaque_piece_percent": 18, "daylight_through_a_10_nm_film_percent": 40, "width_of_hyperbolic_range_eV": 0.0, "absorption_of_a_small_sphere_in_water_um2_per_um3": {"400 to 700 nm": 27, "700 to 1350 nm": 2.2}, "mean_interband_ε2_from_800_to_2500_nm": 42}, "structure": {"cell": {"a": 4.219, "c": 11.376}, "sites": [["Ca", "2g", 0, 0.5, 0.2514], ["Ag", "1a", 0, 0, 0], ["Ag", "1b", 0.5, 0.5, 0], ["Ag", "2g", 0, 0.5, 0.639], ["Zn", "1c", 0.5, 0.5, 0.5], ["Zn", "2g", 0, 0.5, 0.8632], ["Al", "1d", 0, 0, 0.5]], "relaxed_in": "r²SCAN", "starting_structure": "a calculated one from the Alexandria database"}, "ground_state": {"method": "r²SCAN", "program": "dft", "energy_above_hull_meV_per_atom": 55, "magnetic_order": "none"}, "notes_on_the_results": {"notes": ["The free electrons' plasma energy is 5.80 eV (6.2 across c and 4.8 along c). The plasmon is given for light polarised across c, where the crystal conducts best. With the transitions between bands, the lowest plasmon lies at 8.78 eV, where that polarisation's ε₁ rises through zero and ε₂, with the free electrons' part, is 1.4.", "Up to 8 eV, the mean ε₂ of the transitions between bands has a local peak of 4.6 at 4.6 eV. For light polarised across c, the ε₂ of the transitions between bands is already over 1 at 0.3 eV, the lowest energy that is looked at, so no onset is given. A clear window, in which it stays under 1 just above the plasmon, is looked for only where the plasmon lies under 5 eV.", "At 633 nm, depending on the polarisation, it reflects 83% across c and 86% along c, a contrast of 3 points.", "Between 0.5 and 5 eV, a small sphere of it in water absorbs with its most prominent peak at 3.22 eV, where its cross-section for each volume is 109 μm² per μm³ and ε is −3.2 + 2.7i for the polarisation that absorbs most. The sphere's plasmon needs ε₁ near −3.5 and a small ε₂."]}, "run_times": {"this_property": ["r²SCAN single point with independent-particle optics (10 atoms, 300 k-points, 75-point k-mesh for the optics, 142 bands, k·p interpolation between the k-points): 64 s on 4 vCPUs (AMD EPYC)."]}}